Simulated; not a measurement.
{"formula": "LaAgSeS", "space_group": "R-3m", "property": "Seebeck coefficient against doping and temperature", "of": {"carriers": "holes"}, "method": {"name": "Boltzmann equation at a constant relaxation time, on HSE06's bands with spin–orbit coupling, as our own script fitted them to its levels and r²SCAN's", "program": "The DFT code and BoltzTraP2 26.3.1", "known_error": "In our only tests with gaps over 1 eV in r²SCAN, on three oxides and TiCoSb, whose gaps reach 2.2 eV, it fell short of all 14 measured coefficients, typically by a third. Our checks add no k-points between the lines that a note describes, so a value can occasionally be off by several times what they show, above all where many bands cross near an edge, as in a supercell."}, "notes": ["Each mass is that of one parabolic band with as many holes and the same conductivity or Seebeck coefficient.", "The values without an axis are for grains of all orientations side by side.", "While one sign of carrier conducts, the coefficient depends on how the relaxation time changes with energy, and not on its length. The second set of values has scattering in proportion to the density of states, which in doped crystals missed measurements by more, nearly always falling short, and sometimes had the wrong sign.", "Doping only moves the Fermi level in the static crystal's bands, which is crude at 10²¹ per cm³. Phonon drag and polarons are left out, and whether the crystal can be so doped or so heated isn't calculated.", "The remaining notes are on the crystal's structure and ground state.", "r²SCAN+rVV10 puts Cu's and Ag's filled d levels too high, so such a compound's gap is typically 0.6 to 1.1 eV too narrow, and can close."], "caution": "Some of these results are doubtful; see the notes after them.", "structure": {"cell": {"a": 4.573, "c": 33.375}, "sites": [["Ag", "6c", 0, 0, 0.1937], ["La", "6c", 0, 0, 0.3908], ["Se", "6c", 0, 0, 0.1124], ["S", "6c", 0, 0, 0.3025]], "relaxed_in": "r²SCAN+rVV10", "starting_structure": "a calculated one from the Alexandria database"}, "values": {"net_doping_per_cm3": [1e+18, 1e+19, 1e+20, 1e+21], "seebeck_coefficient_microvolt_per_K": {"300 K": [662, 463, 266, 76], "600 K": [730, 532, 334, 147], "900 K": [778, 580, 382, 192]}, "seebeck_coefficient_with_scattering_by_density_of_states_microvolt_per_K": {"300 K": [673, 475, 276, 43], "600 K": [705, 506, 306, 99], "900 K": [734, 535, 336, 139]}, "seebeck_coefficient_by_axis_microvolt_per_K": {"a": {"300 K": [669, 470, 272, 72], "600 K": [728, 529, 331, 139], "900 K": [773, 574, 376, 185]}, "c": {"300 K": [637, 439, 242, 93], "600 K": [740, 542, 347, 176], "900 K": [798, 600, 402, 212]}}, "conductivity_over_relaxation_time_1e18_per_ohm_m_s": {"300 K": [0.013, 0.13, 1.3, 14], "600 K": [0.013, 0.13, 1.3, 14], "900 K": [0.013, 0.14, 1.4, 14]}, "conductivity_over_relaxation_time_by_axis_1e18_per_ohm_m_s": {"a": {"300 K": [0.015, 0.15, 1.5, 17], "600 K": [0.016, 0.16, 1.6, 16], "900 K": [0.016, 0.16, 1.6, 16]}, "c": {"300 K": [0.0086, 0.086, 0.82, 7.5], "600 K": [0.0083, 0.083, 0.83, 8.9], "900 K": [0.009, 0.09, 0.91, 9.7]}}, "fermi_level_below_the_valence_band_top_eV": {"300 K": [-0.14, -0.08, -0.02, 0.1], "600 K": [-0.33, -0.21, -0.08, 0.08], "900 K": [-0.53, -0.35, -0.17, 0.05]}, "conductivity_mass_in_electron_masses": {"300 K": [2.2, 2.2, 2.2, 2.0], "600 K": [2.1, 2.1, 2.1, 2.0], "900 K": [2.1, 2.1, 2.1, 2.1]}, "seebeck_mass_in_electron_masses": {"300 K": [3.7, 3.7, 3.6, 2.6], "600 K": [3.1, 3.1, 3.1, 3.0], "900 K": [3.0, 3.0, 3.0, 3.0]}, "highest_power_factor_over_relaxation_time_1e10_W_per_m_K2_s": {"300 K": 12, "600 K": 30, "900 K": 50}, "doping_at_that_power_factor_per_cm3": {"300 K": 3e+20, "600 K": 1e+21, "900 K": 1e+21}, "seebeck_coefficient_at_that_power_factor_microvolt_per_K": {"300 K": 164, "600 K": 147, "900 K": 192}, "gap_of_these_bands_eV": 2.54}, "ground_state": {"method": "r²SCAN+rVV10", "program": "dft", "energy_above_hull_meV_per_atom": 41, "magnetic_order": "none"}, "notes_on_the_results": {"notes": ["The bands are r²SCAN's, corrected by a fit to HSE06's own levels at 35 k-points. Near the edges the fit misses a point that is left out of it by about 7 meV, on average.", "The bands have a gap of 2.54 eV, against a gap of 2.07 eV in r²SCAN with spin–orbit coupling. HSE06 places f bands only roughly, so these results would be unreliable if the narrow f bands of La lay near a band edge, which this calculation doesn't tell.", "Within 0.3 eV of their top, the valence bands have maxima at Γ (one valley), at Γ (one valley, 0.04 eV lower) and at Γ (one valley, 0.27 eV lower).", "The sums count the calculated bands' states within 1.2 eV of the band edges, with BoltzTraP2's limit on the Fermi function's argument (fd._FD_XMAX) set to 60. For the second set, our script finds the mean squared velocity at each energy in bins of 0.005 meV, on up to eight randomly shifted k-meshes.", "BoltzTraP2 interpolated the bands from 488 k-points that symmetry leaves distinct, and misses further points near the edges by about 1 meV. The crystal's lattice planes lie up to 11.1 Å apart, so each k-point near a band edge was put on a line of 16 across the zone, at right angles to those planes. As a check, the sums were repeated with lines of half as many, and with a Fourier series that is smoother from one line to the next, each time with other random shifts. That changes the given tables of Seebeck coefficients and conductivities by 1% or less, with a coefficient's size taken as at least 86 μV/K and at most 500.", "The highest power factor is sought among the dopings of 10¹⁷ to 10²¹ per cm³ that give the coefficient the carriers' own sign, and leave the Fermi level within 0.5 eV of the gap. At 600 and 900 K it is still rising at one of those limits."]}, "run_times": {"this_property": ["r²SCAN single point, 2 runs (8 atoms): 6 s (50 k-points) and 11 s (242 k-points) on 4 vCPUs (AMD EPYC).", "r²SCAN single point with band energies, 2 runs (8 atoms, 50 k-points): 8 s (bands at 20 k-points) and 32 s (bands at 57 k-points) on 4 vCPUs (AMD EPYC).", "r²SCAN+SOC single point with band energies, 2 runs (8 atoms, 50 k-points): 12 s (bands at 32 k-points) and 25 s (bands at 84 k-points) on 16 vCPUs (Intel Xeon).", "r²SCAN+SOC single point with band energies, 2 runs (8 atoms, 50 k-points): 18 s (bands at 5 k-points) and 25 s (bands at 3 k-points) on 4 vCPUs (Intel Xeon).", "Gaussian-process model of a hybrid's correction to the bands, 3 runs: 1 to 2 s each on 4 vCPUs (Intel Xeon), summing to 4 s.", "HSE06+SOC single point with band energies, 2 runs (8 atoms, 25 k-points, light settings): 3.6 min (bands at 18 k-points) and 4.0 min (bands at 12 k-points) on 16 vCPUs (Intel Xeon).", "r²SCAN+SOC single point with band energies, 4 runs (8 atoms, 50 k-points, bands at 101 k-points): 60 to 64 s each on 16 vCPUs (Intel Xeon), summing to 4.1 min.", "BoltzTraP2, band interpolation and Boltzmann transport, 3 runs (8 atoms, 11 bands): from 10 s (248 irreducible k-points) to 14 s (488 irreducible k-points) on 4 vCPUs (AMD EPYC), summing to 37 s.", "BoltzTraP2, band interpolation and search for valleys (8 atoms, 11 bands, 90 irreducible k-points): 3 s on 4 vCPUs (AMD EPYC).", "Together these used 3.4 vCPU-hours."]}}